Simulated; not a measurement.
{"formula": "Pt12Al3Sb", "space_group": "P4/mmm", "property": "Mössbauer parameters", "of": {"nucleus": "121Sb"}, "method": {"name": "r²SCAN", "program": "dft", "known_error": "In our tests its isomer shifts missed 16 measured ones by 0.5 mm/s on average, and its quadrupole couplings missed 83 measured ones of various elements, three of them Sb's, by 10% in the median."}, "notes": ["The parameters are for atoms at rest. Velocities are for the γ ray of 37.13 keV. The coupling is eQVzz, for the ground level's tabulated quadrupole moment Q of −543 mb (Stone, IAEA, INDC(NDS)-0833, 2021).", "The isomer shift is against InSb, from the density at the nucleus by a straight line that is fitted to the measured shifts of 16 sites. In our tests that line put InSb itself at +0.47 mm/s, and not at zero. How well it ranks similar crystals hasn't been tested.", "Spin–orbit coupling is left out, which can move the gradients at and beside Pt and Sb. In our tests it moved some heavy elements' by next to nothing, and Bi's in Bi₂Se₃ by over half."], "structure": {"cell": {"a": 3.924, "c": 15.78}, "sites": [["Pt", "1a", 0, 0, 0], ["Pt", "1b", 0, 0, 0.5], ["Pt", "2g", 0, 0, 0.2447], ["Pt", "4i", 0, 0.5, 0.1219], ["Pt", "4i", 0, 0.5, 0.3658], ["Al", "1c", 0.5, 0.5, 0], ["Al", "2h", 0.5, 0.5, 0.24], ["Sb", "1d", 0.5, 0.5, 0.5]], "relaxed_in": "r²SCAN", "starting_structure": "a guess, made by putting other elements into a known structure and scaling its cell"}, "values": {"sites": {"Sb": {"isomer_shift_mm_per_s": 0.27, "quadrupole_coupling_mm_per_s": -2.81, "Vzz_1e21_V_per_m2": 6.42, "asymmetry": 0, "Vzz_axis": "along c"}}}, "ground_state": {"method": "r²SCAN", "program": "dft", "energy_above_hull_meV_per_atom": 23, "magnetic_order": "none"}, "notes_on_the_results": {"notes": ["By Löwdin's projections, Sb's valence shell holds 1.69 s and 3.06 p electrons, of which the p orbital along the axis of Vzz holds 0.99 electrons, and the two across it 1.03 each on average. These counts move charge from anions to cations, so they compare only between sites with like neighbours, and to about 0.03 electron. In our tests an imbalance of under 0.2 electron followed the gradient poorly. In a few test crystals an s electron was worth about −19 mm/s of shift, and a p electron +1."]}, "run_times": {"this_property": ["r²SCAN single point with electric field gradients (16 atoms, 768 k-points): 18 s on 16 vCPUs (Intel Xeon).", "r²SCAN single point with electric field gradients (16 atoms, 392 k-points): 35 s on 4 vCPUs (Intel Xeon).", "r²SCAN single point (16 atoms, 864 k-points): 26 s on 16 vCPUs (Intel Xeon).", "Together these used 14 vCPU-minutes."]}}